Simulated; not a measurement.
{"formula": "Li2NiP2", "space_group": "P4/mbm", "property": "optical response and colour of a metal", "method": {"name": "r²SCAN", "program": "dft", "known_error": "In our tests on 21 metals, its reflectance near 633 nm missed the measured one by 4 percentage points in the median, but by 19 to 28 in copper, TiN and AuAl₂, and in an earlier test by 38 in VN."}, "notes": ["The spectrum is that of independent particles, without local fields or spin–orbit coupling. The free electrons' damping isn't calculated, but taken as 0.1 eV. The transitions between bands are smeared by 0.1 eV, and their lifetimes, which would smooth peaks and dips, are left out.", "A reflectance is a flat surface's at normal incidence, and the colour is that of its mirror reflection in daylight. They and ε are means over polarisations. The film is free-standing and has that mean ε, and the sunlight is AM1.5G. The sphere is far smaller than the wavelength, and a value for a range is a mean over photon energy.", "The lowest plasmon is taken as the first energy at which ε₁ rises through zero with an ε₂ under 2, or under 5 if that zero is sharp. The strongest peak of energy loss can lie far higher. Over 8 eV ε₁ often grazes zero, so the plasmon can be many eV wide, and another zero could have counted. Its energy hasn't been tested against measurement."], "structure": {"cell": {"a": 5.691, "c": 4.136}, "sites": [["Li", "4g", 0.1725, 0.6725, 0], ["Ni", "2b", 0, 0, 0.5], ["P", "4h", 0.3615, 0.8615, 0.5]], "relaxed_in": "r²SCAN", "starting_structure": "a calculated one from the Alexandria database"}, "values": {"unscreened_plasma_energy_of_free_electrons_eV": 3.83, "least_unscreened_plasma_energy_over_polarisations_eV": 3.11, "polarisation_of_plasmon_and_onset": "across c", "lowest_plasmon_eV": 18.14, "interband_onset_eV": null, "reflectance_percent": {"450 nm": 37, "550 nm": 29, "633 nm": 26, "650 nm": 26}, "permittivity_at_633_nm": {"ε1": 8.5, "ε2": 4.0}, "interband_ε2": {"0.5 eV": 9.6, "0.75 eV": 3.5, "1 eV": 2.9, "1.25 eV": 2.6, "1.5 eV": 2.7, "2 eV": 3.8, "3 eV": 14, "5 eV": 7.2}, "colour_CIELAB": {"L*": 61, "a*": 0, "b*": -10, "C*": 10}, "sunlight_absorbed_by_an_opaque_piece_percent": 64, "daylight_through_a_10_nm_film_percent": 54, "width_of_hyperbolic_range_eV": 0.0, "absorption_of_a_small_sphere_in_water_um2_per_um3": {"400 to 700 nm": 5.8, "700 to 1350 nm": 12}, "mean_interband_ε2_from_800_to_2500_nm": 3.6}, "ground_state": {"method": "r²SCAN", "program": "dft", "energy_above_hull_meV_per_atom": 10, "magnetic_order": "none"}, "notes_on_the_results": {"notes": ["The free electrons' plasma energy is 3.83 eV (4.1 across c and 3.1 along c). The plasmon is given for light polarised across c, where the crystal conducts best. That polarisation's ε₁ first rises through zero at 1.18 eV, but with an ε₂ of 4.7 that is too damped to count as a plasmon. With such a loss a zero counts only if its width is under a fifth of its energy, and this one's width is 0.39 eV. The lowest zero that is sharp, or has little loss, is the plasmon at 18.14 eV. By axis, the lowest plasmons are: none under 8 eV (a zero at 1.18 eV is too damped) across c and 1.14 eV along c.", "Up to 8 eV, the mean ε₂ of the transitions between bands has a local peak of 20 at 3.4 eV. For light polarised across c, the ε₂ of the transitions between bands is already over 1 at 0.3 eV, the lowest energy that is looked at, so no onset is given. A clear window, in which it stays under 1 just above the plasmon, is looked for only where the plasmon lies under 5 eV.", "At 633 nm, by axis, ε is 10 + 4.8i across c and 4.7 + 2.4i along c. Depending on the polarisation, it reflects 31% across c and 17% along c, a contrast of 14 points.", "Between 0.5 and 5 eV, a small sphere of it in water absorbs with its most prominent peak at 0.97 eV, where its cross-section for each volume is 28 μm² per μm³ and ε is −3.1 + 1.8i for the polarisation that absorbs most. By 5 eV that cross-section has risen further, to 56. The sphere's plasmon needs ε₁ near −3.5 and a small ε₂.", "From 5.39 eV to 8 eV, the highest that is looked at, ε₁ is negative for one polarisation and positive for another, and that is the widest of several such stretches. But to count as hyperbolic it has to be larger in size than ε₂ in both, and no such range is 0.05 eV wide. Within that stretch it comes nearest at 6.79 eV, where ε is −3.3 + 6.4i across c and 4.6 + 8.7i along c.", "The remaining notes are on the crystal's structure and ground state.", "The crystal lies 10 meV per atom above another structure of this formula, one from our own calculations in space group P2_1/c."]}, "run_times": {"this_property": ["r²SCAN single point with independent-particle optics (10 atoms, 432 k-points, 89 bands, k·p interpolation between the k-points): 56 s on 4 vCPUs (Intel Xeon)."]}}